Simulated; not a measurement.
{"formula": "KInF3", "space_group": "C2/m", "property": "electric field gradients and quadrupole couplings", "method": {"name": "r²SCAN", "program": "dft", "known_error": "In our tests on 74 crystals, 83 quadrupole couplings of various elements lay typically 10% from the measured ones, and within 25% four times in five, though small ones can be far off."}, "notes": ["The gradients are for atoms at rest. Vzz is the tensor's principal value of largest size. A coupling is the size of eQVzz/h, for the isotope's tabulated quadrupole moment Q (Stone, IAEA, INDC(NDS)-0833, 2021). A site's number counts its element's sites in the structure's order.", "Spin–orbit coupling is left out, which can move the gradients at and beside In. In our tests it moved some heavy elements' by next to nothing, and Bi's in Bi₂Se₃ by over half.", "The remaining notes are on the crystal's structure and ground state.", "The gap of a halide in r²SCAN is typically 25 to 35% too narrow, by our tests."], "structure": {"cell": {"a": 15.802, "b": 4.309, "c": 5.461, "beta": 96.04}, "sites": [["K", "4i", 0.1603, 0, 0.2985], ["In", "4i", 0.449, 0, 0.283], ["F", "4i", 0.0713, 0, 0.7805], ["F", "4i", 0.3226, 0, 0.373], ["F", "4i", 0.4183, 0, 0.9027]], "relaxed_in": "r²SCAN", "starting_structure": "a calculated one from the Alexandria database"}, "values": {"sites": {"K": {"Vzz_1e21_V_per_m2": 2.33, "asymmetry": 0.14, "isotope": "39K", "quadrupole_coupling_size_MHz": 3.39, "highest_NQR_line_MHz": 1.7}, "In": {"Vzz_1e21_V_per_m2": -19.0, "asymmetry": 0.13, "Vzz_axis": "at 24° to its shortest bond (to F)", "isotope": "115In", "quadrupole_coupling_size_MHz": 355, "highest_NQR_line_MHz": 59.1}, "F1": {"Vzz_1e21_V_per_m2": 8.65, "asymmetry": 0.07}, "F2": {"Vzz_1e21_V_per_m2": 6.6, "asymmetry": 0.03}, "F3": {"Vzz_1e21_V_per_m2": 6.12, "asymmetry": 0.7}}}, "ground_state": {"method": "r²SCAN", "program": "dft", "energy_above_hull_meV_per_atom": 23, "magnetic_order": "none"}, "notes_on_the_results": {"notes": ["By Löwdin's projections, In's p orbital along the axis of Vzz holds 0.55 electrons, and the two across it 0.30 each on average. These counts move charge from anions to cations, so they compare only between sites with like neighbours, and to about 0.03 electron. In our tests such counts followed large changes of a gradient, but not always those of about 10%."]}, "run_times": {"this_property": ["r²SCAN single point with electric field gradients (10 atoms, 216 k-points): 9 s on 4 vCPUs (AMD EPYC).", "r²SCAN single point (10 atoms, 216 k-points): 10 s on 4 vCPUs (AMD EPYC).", "Together these used 76 vCPU-seconds."]}}